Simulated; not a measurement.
{"formula": "RbKTeF6", "space_group": "P3", "property": "electric field gradients and quadrupole couplings", "method": {"name": "r²SCAN", "program": "dft", "known_error": "In our tests on 74 crystals, 83 quadrupole couplings of various elements lay typically 10% from the measured ones, and within 25% four times in five, though small ones can be far off."}, "notes": ["The gradients are for atoms at rest. Vzz is the tensor's principal value of largest size. A coupling is the size of eQVzz/h, for the isotope's tabulated quadrupole moment Q (Stone, IAEA, INDC(NDS)-0833, 2021). A site's number counts its element's sites in the structure's order.", "Spin–orbit coupling is left out, which can move the gradients at and beside Te. In our tests it moved some heavy elements' by next to nothing, and Bi's in Bi₂Se₃ by over half.", "The remaining notes are on the crystal's structure and ground state.", "The gap of a halide in r²SCAN is typically 25 to 35% too narrow, by our tests.", "With spin–orbit coupling a gap in r²SCAN is usually too narrow, so it needn't be nearer the real one than the gap without."], "values": {"sites": {"Rb": {"Vzz_1e21_V_per_m2": 5.53, "asymmetry": 0.0, "isotope": "87Rb", "quadrupole_coupling_size_MHz": 17.8, "highest_NQR_line_MHz": 8.92}, "K": {"Vzz_1e21_V_per_m2": -2.38, "asymmetry": 0.0, "Vzz_axis": "along c", "isotope": "39K", "quadrupole_coupling_size_MHz": 3.47, "highest_NQR_line_MHz": 1.74}, "Te": {"Vzz_1e21_V_per_m2": -21.9, "asymmetry": 0.0}, "F1": {"Vzz_1e21_V_per_m2": 7.47, "asymmetry": 0.23}, "F2": {"Vzz_1e21_V_per_m2": 14.6, "asymmetry": 0.13}}}, "structure": {"cell": {"a": 6.452, "c": 4.193}, "sites": [["Rb", "1a", 0, 0, 0], ["K", "1b", "1/3", "2/3", 0.3751], ["Te", "1c", "2/3", "1/3", 0.7498], ["F", "3d", 0.0297, 0.4316, 0.8722], ["F", "3d", 0.4068, 0.2617, 0.4434]], "relaxed_in": "r²SCAN", "starting_structure": "a calculated one from the Alexandria database"}, "ground_state": {"method": "r²SCAN", "program": "dft", "energy_above_hull_meV_per_atom": 11, "magnetic_order": "none"}, "run_times": {"this_property": ["r²SCAN single point with electric field gradients (9 atoms, 252 k-points): 8 s on 4 vCPUs (AMD EPYC)."]}}